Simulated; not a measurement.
{"formula": "Sc5RuCu4", "space_group": "P4/mmm", "property": "relaxed structure and formation energy", "method": {"name": "r²SCAN", "program": "dft", "known_error": "On alloys and other crystals with few anions or none in our tests, it missed measured formation enthalpies by 0.05 eV per atom and volumes by 1.5% on average. Its competing phases and elements may have used any of our builds. Put on one zero, their energies agreed within 0.13 meV per atom in nine of ten, but about one magnetic run in fifty ended in another state."}, "notes": ["A learned potential took the relaxation's first steps, and DFT finished it. No distortion of lower symmetry was looked for, except any that an order of spins or orbitals brings, so the crystal may be unstable against one.", "The hull is built from a list of measured and predicted phases of these elements, in the same method. Most of those were relaxed by a learned potential and then loosely by DFT, which in a few left the potential's cell as it was.", "In our tests the cohesive energies of 22 transition metals missed by 0.4 eV per atom on average, and a compound carries its elements' errors in proportion.", "The states at the Fermi level are averaged over about 0.1 eV.", "A label such as Sc1 counts that element's sites, in the structure's order.", "The formation energy is relative to hcp Sc (ferromagnetic in r²SCAN, unlike the real metal; the moments lower that metal by about 40 meV per Sc atom), hcp Ru and fcc Cu.", "Our list of phases has no other structure of this formula, so none was compared."], "values": {"formation_energy_eV_per_atom": -0.356, "energy_above_hull_meV_per_atom": 2, "cohesive_energy_eV_per_atom": 4.56, "band_gap_eV": 0.0, "states_at_fermi_level_per_eV_per_atom": 0.65, "unenhanced_sommerfeld_coefficient_mJ_per_K2_per_mol_of_atoms": 1.53, "density_g_per_cm3": 5.72, "volume_Å3_per_atom": 16.82, "magnetic_order": "none", "dimensions_of_bonding": 3, "is_polar": false, "nearest_neighbours_Å": {"Sc–Ru": 2.75, "Sc–Cu": 2.79}, "neighbours": {"Sc1": "8 Cu at 2.79 Å and 6 Sc (4 at 3.23 and 2 at 3.24 Å)", "Sc2": "8 Cu (4 at 2.80 and 4 at 2.81 Å) and 6 Sc (4 at 3.23, 1 at 3.24 and 1 at 3.29 Å)", "Sc3": "4 Ru at 2.75 Å, 4 Cu at 2.82 Å and 6 Sc (1 at 3.08, 4 at 3.23 and 1 at 3.29 Å)", "Ru": "8 Sc at 2.75 Å, 2 Cu at 3.20 Å and 4 Ru at 3.23 Å", "Cu1": "8 Sc (4 at 2.79 and 4 at 2.81 Å) and 6 Cu (1 at 3.21, 4 at 3.23 and 1 at 3.26 Å)", "Cu2": "8 Sc (4 at 2.80 and 4 at 2.82 Å), 1 Ru at 3.20 Å and 5 Cu (4 at 3.23 and 1 at 3.26 Å)"}, "lowest_mixture_of_other_formulas": [{"formula": "Sc3RuCu2", "space_group": "P4/mmm", "share_of_atoms": 0.6, "formation_energy_eV_per_atom": -0.417, "structure_is_from": "OQMD"}, {"formula": "ScCu", "space_group": "Pm-3m", "share_of_atoms": 0.4, "formation_energy_eV_per_atom": -0.27, "structure_is_from": "the Materials Project"}], "energy_above_that_mixture_meV_per_atom": 2}, "structure": {"cell": {"a": 3.229, "c": 16.137}, "sites": [["Sc", "1a", 0, 0, 0], ["Sc", "2g", 0, 0, 0.2009], ["Sc", "2g", 0, 0, 0.4045], ["Ru", "1d", 0.5, 0.5, 0.5], ["Cu", "2h", 0.5, 0.5, 0.0996], ["Cu", "2h", 0.5, 0.5, 0.3015]], "relaxed_in": "r²SCAN", "before_relaxation": {"source": "a calculated one from the Alexandria database", "space_group": "P4/mmm", "cell": {"a": 3.244, "c": 16.3}, "sites": [["Sc", "1a", 0, 0, 0], ["Sc", "2g", 0, 0, 0.2023], ["Sc", "2g", 0, 0, 0.4045], ["Ru", "1d", 0.5, 0.5, 0.5], ["Cu", "2h", 0.5, 0.5, 0.1002], ["Cu", "2h", 0.5, 0.5, 0.3017]]}}, "notes_on_the_results": {"notes": ["The relaxed crystal is itself among the listed phases, one from Alexandria.", "No lower state came from starting with parallel or opposed spins."]}, "run_times": {"relaxation_and_ground_state": ["The learned potential PET-MAD, first guess at the structure, which DFT may not use (10 atoms): 14 s on 4 vCPUs (AMD EPYC).", "r²SCAN single point, 7 runs (10 atoms): from 10 s (256 k-points, light settings) to 23 s (256 k-points, spin-polarised, light settings) on 4 vCPUs (AMD EPYC), summing to 2.2 min.", "r²SCAN single point, 4 runs (20 atoms, 128 k-points, spin-polarised, light settings): 13 to 18 s each on 16 vCPUs (AMD EPYC), summing to 61 s.", "r²SCAN relaxation (10 atoms, 256 k-points, 5 steps): 10 s on 16 vCPUs (AMD EPYC).", "r²SCAN single point with band energies (10 atoms, 288 k-points, bands at 145 k-points): 13 s on 16 vCPUs (AMD EPYC).", "Together these used 32 vCPU-minutes."]}}